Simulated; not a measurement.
{"formula": "Rb3Pb2CoF9", "space_group": "P-3m1", "property": "band gap", "method": {"name": "HSE06, without phonons or spin–orbit coupling, but for the values that name the coupling", "program": "dft", "known_error": "In our tests on 44 magnetic insulators of 3d metals, HSE06 missed the measured gap, mostly an edge of absorption, by 0.7 eV on average, and was usually too wide."}, "notes": ["Whether the gap is direct is judged in the zone of the magnetic cell, which is twice as large as the crystal's primitive cell and folds its bands.", "Excitations within a partly filled d shell can absorb light far below this gap.", "That is with the moments along c, and is only an estimate, since a magnet's band edges may be other states in the two methods.", "The remaining notes are on the crystal's structure and ground state.", "r²SCAN+U can choose the wrong magnetic order, or give one to a crystal that really has none."], "caution": "The crystal's structure or ground state is in some doubt; see the notes after the results.", "values": {"band_gap_eV": 4.85, "gap_type": "indirect, but nearly direct", "least_direct_gap_eV": 4.86, "band_gap_with_spin_orbit_eV": 4.22, "sizes_of_the_largest_moments_within_atomic_spheres_μB": {"Co": 2.65}}, "structure": {"cell": {"a": 6.434, "c": 7.897}, "sites": [["Rb", "1a", 0, 0, 0], ["Rb", "2d", "1/3", "2/3", 0.3406], ["Pb", "2d", "1/3", "2/3", 0.8124], ["Co", "1b", 0, 0, 0.5], ["F", "3e", 0.5, 0, 0], ["F", "6i", 0.1503, 0.8497, 0.6482]], "relaxed_in": "r²SCAN+U (U = 2.3 eV on Co)", "starting_structure": "a calculated one from the Alexandria database"}, "ground_state": {"method": "r²SCAN+U", "program": "dft", "energy_above_hull_meV_per_atom": 44, "band_gap_eV": 3.93, "band_gap_with_spin_orbit_eV": 3.3, "magnetic_order": "antiferromagnetic", "kind_of_order_is_decided_in_this_method": false}, "notes_on_the_results": {"notes": ["The gap with spin–orbit coupling is HSE06's, less the 0.63 eV that the coupling takes from the gap in r²SCAN+U on this structure.", "The remaining notes are on the crystal's structure and ground state.", "The magnetic order is undecided, since the lowest states are too close to rank with confidence.", "The ground state's band edges weren't searched for again with spin–orbit coupling, so its gap with that may be too wide."]}, "run_times": {"this_property": ["HSE06 single point with band energies (30 atoms, 12 k-points, bands at 7 k-points, spin-polarised): 2.5 min on 16 vCPUs (Intel Xeon)."]}}